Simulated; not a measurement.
{"material": "amorphous SiO₂/largely crystalline HfO₂ with an oxide layer of 75% Pa and 25% V", "family": "dipole layers between amorphous silica and largely crystalline hafnia", "design": {"dopant": "V", "codopant": "Pa", "share": 75}, "added_cations_1e14_per_cm2": {"Pa": 5.44, "V": 1.81}, "method": "Learned potentials made this structure. NEP89 quenched the two films, and PET-MAD relaxed them, and then, with every mass set to 25 u, melted the middle of the stack at 5000 K, held it at 3200 K for 4.5 ps, cooled it to 1400 K in 9 ps and then to 100 K, and relaxed it. r²SCAN at 500 eV (PAW, Γ point, dipole correction) then relaxed it for up to 12 steps, towards 0.12 eV/Å. Atoms tagged 0 stayed where the potentials put them, and those tagged 2 moved as one body. The undoped stacks' and crystalline oxides' values were calculated beforehand in the DFT code, with the same PAW files. A threshold shift is the vacuum step of a blank, which is the same stack with a layer of HfO₂, less this stack's.", "check_against_measurements": "This method missed its check: for six elements, differences between mean shifts were 0.32 V off, where 0.25 was allowed and predicting no change gives 0.44. That supports a large change's direction, and not its size. The other quantities are unchecked. No measured shift was compared for Pa. No measured shift was compared for V.", "limits": "There is no silicon channel, gate metal or fixed charge, and the layer was put at the interface by hand. The potentials have no explicit long-range electrostatics. PET-MAD's energies favour large dipoles more than r²SCAN's do, so it probably exaggerates differences between layers. The slab's free faces can set its gap. The melt's height is fixed by an assumed volume for each oxide, which the added thickness mostly repeats.", "note": "This is one small glass. Its step scatters from glass to glass by 0.6 to 1.2 V, depending on the layer, so only the mean of many is a prediction. A state's shares are as the DFT code divides it among the atoms, and another division would give other shares.", "zero_of_the_shifts": "The blank only adds HfO₂ to HfO₂, which should shift nothing, yet its vacuum step lies 0.26 ± 0.05 V from that of the stack with no layer, for an unknown cause. So the zero of these shifts is unsure by about that much, and those from the blank were mostly more negative than the measured ones.", "threshold_shift_of_all_cells_V": {"mean": -0.267, "standard_error": 0.06, "cells": 127, "mean_from_the_stack_with_no_layer": -0.001}, "r2SCAN": {"vacuum_step_hafnia_less_silica_eV": -1.359, "slab_gap_eV": 1.661, "highest_filled_state_shares": {"Si": 0.0, "O": 0.93, "Hf": 0.06, "V": 0.0, "Pa": 0.01}, "lowest_empty_state_shares": {"Si": 0.0, "O": 0.26, "Hf": 0.02, "V": 0.7, "Pa": 0.01}, "threshold_shift_V": -0.046, "largest_force_left_eV_per_angstrom": 0.059, "dopants": {"Pa": {"effective_coordination_number": 5.45, "oxygen_bond_angstrom": 2.191, "share_of_its_oxygens_on_Si": 0.11, "share_of_its_oxygens_on_Hf": 0.67}, "V": {"effective_coordination_number": 4.19, "oxygen_bond_angstrom": 1.743, "share_of_its_oxygens_on_Si": 0.0, "share_of_its_oxygens_on_Hf": 0.75}}, "Si_O_Si_bridges": 45, "oxygens_on_one_Si": 6, "O_O_bonds": 0}, "structure_from_the_learned_potentials": {"cell_angstrom": [10.5, 10.5, 30.0], "elements": "Si O Si O O Si Si O Si O O O O Si O Si O O O O Si O Si O O Si Si Si O O O O Si O O Si O O O Si O O O Si O Si O O O O O O O Si Si O O O O O O O Si Si Si O Si O O Si O O O Hf O O O Hf Hf O Hf O O O O O O O O O O Hf O O O Hf O O O Hf O O O O O Hf O O O Hf O Hf O Hf Hf O Hf O O O O O Hf Hf O Hf Hf O O O Hf O Hf Hf O O Hf O O O Hf O Hf Hf O O V Pa Pa O O O O O O O O O O O Pa O Pa O Pa O Pa O V O O O", "tags": "0000110001101111111110100001111010101101010011010100110011100000000011001221112122121221222111111121221122212212212212111222111122122112212221111111111111111111111111111111", "positions_angstrom": [[4.75, 7.036, 8.779], [2.42, 5.132, 6.034], [0.911, 1.338, 6.298], [9.968, 1.146, 5.53], [3.758, 3.084, 16.48], [7.331, 5.636, 9.468], [4.015, 5.354, 6.411], [6.361, 6.863, 8.99], [9.177, 10.267, 5.962], [10.093, 7.432, 9.671], [5.446, 0.381, 11.85], [8.077, 5.046, 8.132], [4.261, 2.512, 11.298], [4.159, 0.958, 10.984], [6.687, 4.405, 10.341], [1.798, 9.681, 11.272], [3.267, 4.576, 10.232], [2.806, 8.757, 12.11], [4.481, 0.71, 9.42], [1.651, 9.035, 9.777], [1.869, 4.82, 9.488], [4.184, 5.686, 8.02], [3.791, 7.496, 11.839], [8.884, 2.545, 8.244], [4.571, 6.675, 5.623], [6.017, 2.934, 6.386], [1.333, 4.062, 6.627], [6.863, 1.179, 11.586], [2.622, 0.574, 11.238], [8.246, 0.577, 12.158], [5.017, 4.662, 12.268], [9.097, 10.41, 7.602], [0.789, 3.919, 12.201], [2.568, 8.235, 5.642], [2.92, 6.277, 12.421], [8.727, 3.839, 7.271], [0.341, 9.958, 11.942], [6.962, 1.277, 9.955], [7.56, 3.459, 6.182], [9.217, 7.437, 11.019], [10.188, 4.301, 6.634], [6.875, 2.641, 12.315], [1.618, 2.688, 5.792], [0.97, 7.788, 8.995], [1.776, 6.377, 9.076], [9.375, 10.294, 11.297], [4.386, 8.223, 7.719], [2.409, 3.759, 12.652], [6.209, 0.022, 7.638], [9.746, 0.708, 10.01], [0.701, 8.116, 7.46], [10.209, 9.089, 5.442], [0.751, 4.399, 10.64], [3.707, 3.966, 11.638], [6.171, 10.5, 6.008], [0.667, 1.459, 7.898], [8.166, 6.284, 10.674], [9.957, 7.128, 12.388], [4.143, 7.36, 10.247], [5.818, 1.536, 5.547], [7.659, 10.104, 5.432], [1.819, 3.884, 8.149], [4.148, 8.184, 6.096], [5.887, 1.155, 8.748], [1.2, 8.951, 6.156], [4.926, 4.071, 5.994], [9.696, 1.158, 8.488], [5.078, 9.391, 5.507], [8.581, 8.928, 10.989], [6.563, 4.209, 11.967], [1.77, 10.483, 6.168], [5.759, 2.565, 7.957], [4.385, 4.649, 20.559], [4.288, 2.498, 24.143], [0.288, 9.501, 22.555], [4.336, 7.466, 20.616], [1.496, 7.539, 20.935], [2.274, 5.624, 14.208], [6.954, 7.748, 23.041], [4.495, 2.118, 18.877], [4.291, 5.996, 24.142], [3.145, 0.748, 24.565], [8.457, 10.228, 17.165], [5.587, 7.746, 24.513], [7.218, 2.486, 18.986], [0.29, 6.0, 22.555], [5.539, 9.5, 22.557], [7.916, 7.512, 14.094], [0.335, 4.248, 24.51], [8.064, 2.498, 22.752], [8.067, 5.998, 22.75], [2.907, 6.049, 20.454], [6.589, 8.446, 16.114], [6.921, 4.391, 20.937], [4.025, 7.48, 16.134], [5.421, 9.263, 20.47], [3.067, 9.042, 18.195], [1.517, 4.557, 20.891], [8.395, 4.248, 24.563], [10.339, 2.149, 20.425], [5.536, 2.499, 22.556], [3.147, 7.749, 24.564], [0.425, 4.948, 13.452], [5.805, 7.401, 18.399], [0.285, 2.497, 22.552], [9.54, 2.497, 24.14], [3.144, 4.248, 24.568], [4.286, 5.351, 14.68], [5.586, 4.247, 24.512], [9.543, 9.497, 24.143], [6.444, 0.75, 20.831], [9.539, 5.997, 24.14], [0.338, 0.749, 24.512], [5.957, 6.113, 20.165], [1.703, 4.248, 23.039], [2.817, 9.499, 22.753], [9.691, 6.636, 14.326], [5.539, 5.997, 22.555], [9.155, 4.959, 15.369], [9.338, 7.373, 20.967], [8.552, 9.069, 19.284], [8.397, 0.75, 24.567], [4.29, 9.498, 24.142], [6.953, 0.748, 23.042], [8.107, 6.143, 18.601], [4.976, 8.904, 17.153], [7.922, 8.067, 17.618], [0.255, 2.552, 15.814], [2.814, 2.499, 22.754], [2.817, 5.997, 22.753], [5.717, 2.892, 20.327], [5.587, 0.75, 24.514], [1.703, 0.747, 23.038], [10.31, 5.767, 20.425], [1.357, 0.809, 20.724], [8.065, 9.498, 22.759], [1.705, 7.748, 23.039], [9.13, 0.612, 20.776], [8.396, 7.745, 24.567], [0.337, 7.749, 24.511], [6.952, 4.248, 23.039], [5.818, 4.634, 18.505], [10.074, 9.098, 20.628], [7.862, 0.547, 19.083], [9.142, 0.983, 14.713], [9.558, 3.972, 19.934], [3.777, 1.711, 17.417], [4.269, 5.37, 16.937], [7.894, 4.31, 17.667], [6.126, 9.917, 18.652], [1.108, 7.178, 14.75], [0.742, 9.367, 18.99], [3.626, 10.286, 20.281], [5.15, 7.65, 12.714], [0.493, 6.379, 18.616], [6.779, 7.818, 20.96], [1.092, 9.442, 16.25], [2.173, 5.433, 16.238], [3.134, 6.176, 18.496], [9.522, 7.515, 16.471], [9.129, 3.019, 14.425], [9.78, 1.59, 18.524], [1.235, 7.56, 17.081], [10.319, 2.705, 12.54], [6.117, 6.644, 14.327], [6.525, 5.504, 16.145], [10.244, 0.66, 16.557], [2.169, 1.079, 18.026], [2.301, 10.241, 19.217], [7.389, 4.99, 13.11], [7.86, 2.842, 16.293], [4.508, 0.406, 16.627]]}, "structure_after_r2SCAN": {"cell_angstrom": [10.5, 10.5, 30.0], "elements": "Si O Si O O Si Si O Si O O O O Si O Si O O O O Si O Si O O Si Si Si O O O O Si O O Si O O O Si O O O Si O Si O O O O O O O Si Si O O O O O O O Si Si Si O Si O O Si O O O Hf O O O Hf Hf O Hf O O O O O O O O O O Hf O O O Hf O O O Hf O O O O O Hf O O O Hf O Hf O Hf Hf O Hf O O O O O Hf Hf O Hf Hf O O O Hf O Hf Hf O O Hf O O O Hf O Hf Hf O O V Pa Pa O O O O O O O O O O O Pa O Pa O Pa O Pa O V O O O", "tags": "0000110001101111111110100001111010101101010011010100110011100000000011001221112122121221222111111121221122212212212212111222111122122112212221111111111111111111111111111111", "positions_angstrom": [[4.75, 7.036, 8.779], [2.42, 5.132, 6.034], [0.911, 1.338, 6.298], [9.968, 1.146, 5.53], [3.639, 3.086, 16.268], [7.33, 5.63, 9.458], [4.015, 5.354, 6.411], [6.361, 6.863, 8.99], [9.177, 10.267, 5.962], [10.089, 7.327, 9.607], [5.405, 0.355, 11.835], [8.077, 5.046, 8.132], [4.24, 2.51, 11.351], [4.129, 0.969, 10.977], [6.696, 4.376, 10.31], [1.755, 9.697, 11.283], [3.287, 4.564, 10.206], [2.746, 8.747, 12.11], [4.462, 0.753, 9.413], [1.576, 9.056, 9.794], [1.895, 4.85, 9.459], [4.184, 5.686, 8.02], [3.758, 7.522, 11.798], [8.884, 2.545, 8.244], [4.571, 6.675, 5.623], [6.017, 2.934, 6.386], [1.333, 4.062, 6.627], [6.833, 1.116, 11.568], [2.596, 0.576, 11.227], [8.196, 0.493, 12.139], [5.042, 4.667, 12.24], [9.097, 10.41, 7.602], [0.741, 3.918, 12.118], [2.568, 8.235, 5.642], [2.928, 6.259, 12.346], [8.727, 3.839, 7.271], [0.311, 9.984, 11.972], [6.964, 1.241, 9.948], [7.56, 3.459, 6.182], [9.237, 7.411, 10.964], [10.188, 4.301, 6.634], [6.862, 2.588, 12.28], [1.618, 2.688, 5.792], [0.97, 7.788, 8.995], [1.835, 6.411, 9.066], [9.363, 10.282, 11.272], [4.386, 8.223, 7.719], [2.364, 3.774, 12.607], [6.209, 0.022, 7.638], [9.747, 0.724, 10.016], [0.701, 8.116, 7.46], [10.209, 9.089, 5.442], [0.751, 4.45, 10.586], [3.705, 3.983, 11.625], [6.171, 10.5, 6.008], [0.667, 1.459, 7.898], [8.151, 6.27, 10.682], [10.012, 7.143, 12.32], [4.124, 7.396, 10.222], [5.818, 1.536, 5.547], [7.659, 10.104, 5.432], [1.819, 3.884, 8.149], [4.148, 8.184, 6.096], [5.887, 1.155, 8.748], [1.2, 8.951, 6.156], [4.926, 4.071, 5.994], [9.696, 1.158, 8.488], [5.078, 9.391, 5.507], [8.622, 8.908, 10.89], [6.569, 4.158, 11.923], [1.77, 10.483, 6.168], [5.759, 2.565, 7.957], [4.312, 4.604, 20.229], [4.219, 2.474, 23.848], [0.218, 9.478, 22.26], [4.28, 7.426, 20.368], [1.445, 7.486, 20.646], [2.239, 5.567, 14.099], [6.884, 7.724, 22.745], [4.436, 2.043, 18.6], [4.221, 5.973, 23.847], [3.075, 0.725, 24.27], [8.375, 10.222, 16.916], [5.518, 7.723, 24.217], [7.166, 2.505, 18.746], [0.22, 5.976, 22.259], [5.469, 9.477, 22.261], [7.882, 7.466, 13.892], [0.266, 4.224, 24.214], [7.994, 2.474, 22.456], [7.997, 5.975, 22.454], [2.849, 6.028, 20.193], [6.499, 8.441, 15.843], [6.862, 4.369, 20.657], [3.981, 7.417, 15.887], [5.377, 9.216, 20.165], [2.946, 9.016, 17.853], [1.408, 4.523, 20.587], [8.325, 4.225, 24.267], [10.28, 2.188, 20.108], [5.466, 2.476, 22.261], [3.077, 7.725, 24.269], [0.345, 4.916, 13.384], [5.71, 7.472, 18.19], [0.215, 2.473, 22.257], [9.47, 2.473, 23.844], [3.074, 4.225, 24.272], [4.256, 5.266, 14.595], [5.516, 4.223, 24.217], [9.473, 9.474, 23.848], [6.373, 0.701, 20.532], [9.47, 5.973, 23.844], [0.268, 0.726, 24.216], [5.924, 6.103, 19.9], [1.634, 4.225, 22.744], [2.747, 9.475, 22.457], [9.644, 6.635, 14.255], [5.469, 5.974, 22.26], [9.097, 4.966, 15.344], [9.305, 7.426, 20.742], [8.423, 9.086, 19.053], [8.327, 0.726, 24.272], [4.221, 9.475, 23.846], [6.884, 0.725, 22.746], [7.991, 6.184, 18.484], [4.872, 8.922, 16.875], [7.833, 8.095, 17.371], [0.117, 2.582, 15.57], [2.744, 2.475, 22.459], [2.748, 5.974, 22.457], [5.635, 2.888, 20.045], [5.517, 0.726, 24.219], [1.633, 0.724, 22.742], [10.224, 5.812, 20.144], [1.269, 0.766, 20.374], [7.996, 9.475, 22.463], [1.635, 7.724, 22.743], [9.059, 0.677, 20.503], [8.326, 7.722, 24.271], [0.268, 7.726, 24.215], [6.883, 4.224, 22.743], [5.804, 4.598, 18.249], [9.971, 9.158, 20.34], [7.767, 0.573, 18.805], [8.999, 1.046, 14.556], [9.478, 4.0, 19.521], [3.692, 1.676, 17.144], [4.209, 5.309, 16.775], [7.918, 4.34, 17.502], [6.027, 9.953, 18.326], [1.092, 7.138, 14.644], [0.661, 9.31, 18.696], [3.548, 10.21, 19.956], [5.114, 7.707, 12.663], [0.398, 6.429, 18.36], [6.732, 7.803, 20.682], [0.963, 9.469, 15.995], [2.121, 5.39, 16.103], [3.062, 6.244, 18.235], [9.454, 7.549, 16.264], [9.008, 3.076, 14.242], [9.707, 1.575, 18.233], [1.268, 7.585, 16.881], [10.244, 2.713, 12.394], [6.079, 6.655, 14.219], [6.467, 5.624, 16.024], [10.16, 0.649, 16.28], [2.078, 1.062, 17.722], [2.201, 10.242, 18.942], [7.435, 4.88, 13.083], [7.772, 2.902, 16.105], [4.385, 0.387, 16.288]]}, "run_times": ["melt and quench of 2 cells with the learned potential PET-MAD, 64 runs (172 atoms): 1,989 to 6,439 s each on 4 vCPUs (AMD EPYC, Intel Xeon).", "r²SCAN relaxation, 128 runs (172 atoms): 423 to 2,079 s each on 16 vCPUs (AMD EPYC, Intel Xeon).", "HSE06 single point, 4 runs (172 atoms): 623 to 1,666 s each on 16 vCPUs (AMD EPYC, Intel Xeon)."]}